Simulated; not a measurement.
{"formula": "Na2ZnBr4", "space_group": "Pnma", "property": "infrared spectrum", "method": {"name": "r²SCAN+rVV10, from the harmonic vibrations at Γ and the Born charges, with the response to a field in r²SCAN", "program": "dft", "known_error": "In our tests of r²SCAN on 200 measured infrared and Raman lines of 41 crystals, half of the frequencies were within 1.6% and nine in ten within 7%, soft ones worst, but no intensity was compared with a measurement."}, "notes": ["By symmetry, the optical modes are 11Ag + 7B1g + 11B2g + 7B3g, seen in Raman spectra alone; 13B1u + 9B2u + 13B3u, seen in infrared spectra alone; and 10Au, seen in neither.", "Only a few kinds of bond are examined in naming a mode's motion, so it may also stretch others.", "The lines are at their harmonic, transverse frequencies. Stability away from Γ wasn't calculated. Intensities are areas, averaged over directions and for a mole of the formula as it's written. A relative one has the largest as 100, and is null where symmetry forbids the line. Brackets give the direction of the field that is absorbed. Only the main shares of the kinetic energy are given.", "The remaining notes are on the crystal's structure and ground state.", "The gap of a halide in r²SCAN+rVV10 is typically 25 to 35% too narrow, by our tests."], "caution": "Some of these results are doubtful; see the notes after them.", "structure": {"cell": {"a": 14.264, "b": 8.386, "c": 6.713}, "sites": [["Na", "4a", 0, 0, 0], ["Na", "4c", 0.2323, 0.25, 0.4897], ["Zn", "4c", 0.4101, 0.25, 0.9033], ["Br", "4c", 0.0671, 0.25, 0.7378], ["Br", "4c", 0.4094, 0.25, 0.258], ["Br", "8d", 0.1671, 0.5216, 0.254]], "relaxed_in": "r²SCAN+rVV10", "starting_structure": "a measured one from the Crystallography Open Database"}, "values": {"infrared_active_lines": 35, "strongest_line_cm-1": 145, "its_intensity_km_per_mol": 99.6, "total_intensity_km_per_mol": 652, "highest_polar_longitudinal_frequency_cm-1": 249, "lines": [{"frequency_cm-1": 25, "symmetry": "Au", "relative_intensity": null, "raman_active": false, "kinetic_energy": "Br 77%", "motion": "shifts ZnBr₄ groups"}, {"frequency_cm-1": 32, "symmetry": "B3u (∥ a)", "relative_intensity": 0, "raman_active": false, "kinetic_energy": "Br 72%, Zn 19%", "motion": "shifts ZnBr₄ groups"}, {"frequency_cm-1": 33, "symmetry": "B3g", "relative_intensity": null, "raman_active": true, "kinetic_energy": "Br 71%"}, {"frequency_cm-1": 33, "symmetry": "Au", "relative_intensity": null, "raman_active": false, "kinetic_energy": "Br 82%", "motion": "turns ZnBr₄ groups"}, {"frequency_cm-1": 37, "symmetry": "B2u (∥ b)", "relative_intensity": 0, "raman_active": false, "kinetic_energy": "Br 83%, Na 15%", "motion": "turns ZnBr₄ groups"}, {"frequency_cm-1": 39, "symmetry": "Ag", "relative_intensity": null, "raman_active": true, "kinetic_energy": "Br 76%", "motion": "shifts ZnBr₄ groups"}, {"frequency_cm-1": 44, "symmetry": "B2g", "relative_intensity": null, "raman_active": true, "kinetic_energy": "Br 67%, Zn 31%", "motion": "shifts ZnBr₄ groups"}, {"frequency_cm-1": 45, "symmetry": "Ag", "relative_intensity": null, "raman_active": true, "kinetic_energy": "Br 66%, Zn 30%", "motion": "shifts ZnBr₄ groups"}, {"frequency_cm-1": 45, "symmetry": "B1u (∥ c)", "relative_intensity": 0, "raman_active": false, "kinetic_energy": "Br 74%, Zn 21%", "motion": "shifts ZnBr₄ groups"}, {"frequency_cm-1": 48, "symmetry": "B1g", "relative_intensity": null, "raman_active": true, "kinetic_energy": "Br 64%, Zn 35%", "motion": "shifts ZnBr₄ groups"}, {"frequency_cm-1": 52, "symmetry": "B2g", "relative_intensity": null, "raman_active": true, "kinetic_energy": "Br 74%, Zn 20%", "motion": "shifts ZnBr₄ groups"}, {"frequency_cm-1": 53, "symmetry": "B2u (∥ b)", "relative_intensity": 0, "raman_active": false, "kinetic_energy": "Br 80%, Na 20%", "motion": "turns ZnBr₄ groups"}, {"frequency_cm-1": 53, "symmetry": "B1u (∥ c)", "relative_intensity": 0, "raman_active": false, "kinetic_energy": "Br 81%, Na 17%", "motion": "turns ZnBr₄ groups"}, {"frequency_cm-1": 55, "symmetry": "Au", "relative_intensity": null, "raman_active": false, "kinetic_energy": "Br 73%, Na 18%"}, {"frequency_cm-1": 57, "symmetry": "B3g", "relative_intensity": null, "raman_active": true, "kinetic_energy": "Br 83%, Zn 16%", "motion": "turns ZnBr₄ groups"}, {"frequency_cm-1": 61, "symmetry": "B1g", "relative_intensity": null, "raman_active": true, "kinetic_energy": "Br 96%", "motion": "turns ZnBr₄ groups"}, {"frequency_cm-1": 62, "symmetry": "B2u (∥ b)", "relative_intensity": 0, "raman_active": false, "kinetic_energy": "Br 73%, Na 21%", "motion": "bends ZnBr₄ groups"}, {"frequency_cm-1": 64, "symmetry": "B3u (∥ a)", "relative_intensity": 0, "raman_active": false, "kinetic_energy": "Br 77%", "motion": "turns ZnBr₄ groups"}, {"frequency_cm-1": 67, "symmetry": "B3g", "relative_intensity": null, "raman_active": true, "kinetic_energy": "Br 96%", "motion": "turns ZnBr₄ groups"}, {"frequency_cm-1": 67, "symmetry": "Ag", "relative_intensity": null, "raman_active": true, "kinetic_energy": "Br 95%", "motion": "bends ZnBr₄ groups"}, {"frequency_cm-1": 67, "symmetry": "B2g", "relative_intensity": null, "raman_active": true, "kinetic_energy": "Br 91%", "motion": "turns ZnBr₄ groups"}, {"frequency_cm-1": 68, "symmetry": "B1u (∥ c)", "relative_intensity": 0, "raman_active": false, "kinetic_energy": "Br 72%, Na 15%", "motion": "bends ZnBr₄ groups"}, {"frequency_cm-1": 70, "symmetry": "B3u (∥ a)", "relative_intensity": 0, "raman_active": false, "kinetic_energy": "Br 77%", "motion": "bends ZnBr₄ groups"}, {"frequency_cm-1": 70, "symmetry": "B1g", "relative_intensity": null, "raman_active": true, "kinetic_energy": "Br 100%", "motion": "turns ZnBr₄ groups"}, {"frequency_cm-1": 73, "symmetry": "Au", "relative_intensity": null, "raman_active": false, "kinetic_energy": "Br 71%, Zn 17%", "motion": "bends ZnBr₄ groups"}, {"frequency_cm-1": 75, "symmetry": "Ag", "relative_intensity": null, "raman_active": true, "kinetic_energy": "Br 86%", "motion": "turns ZnBr₄ groups"}, {"frequency_cm-1": 76, "symmetry": "B1u (∥ c)", "relative_intensity": 0, "raman_active": false, "kinetic_energy": "Br 71%, Na 19%", "motion": "bends ZnBr₄ groups"}, {"frequency_cm-1": 77, "symmetry": "B3g", "relative_intensity": null, "raman_active": true, "kinetic_energy": "Br 92%", "motion": "bends ZnBr₄ groups"}, {"frequency_cm-1": 78, "symmetry": "Au", "relative_intensity": null, "raman_active": false, "kinetic_energy": "Br 94%", "motion": "turns ZnBr₄ groups"}, {"frequency_cm-1": 80, "symmetry": "B2u (∥ b)", "relative_intensity": 3, "raman_active": false, "kinetic_energy": "Br 75%, Zn 21%", "motion": "bends ZnBr₄ groups"}, {"frequency_cm-1": 85, "symmetry": "B1g", "relative_intensity": null, "raman_active": true, "kinetic_energy": "Br 96%", "motion": "bends ZnBr₄ groups"}, {"frequency_cm-1": 86, "symmetry": "B2g", "relative_intensity": null, "raman_active": true, "kinetic_energy": "Br 96%", "motion": "bends ZnBr₄ groups"}, {"frequency_cm-1": 88, "symmetry": "B3u (∥ a)", "relative_intensity": 5, "raman_active": false, "kinetic_energy": "Br 72%, Zn 17%", "motion": "bends ZnBr₄ groups"}, {"frequency_cm-1": 88, "symmetry": "Ag", "relative_intensity": null, "raman_active": true, "kinetic_energy": "Br 76%", "motion": "bends ZnBr₄ groups"}, {"frequency_cm-1": 89, "symmetry": "B2g", "relative_intensity": null, "raman_active": true, "kinetic_energy": "Br 85%", "motion": "bends ZnBr₄ groups"}, {"frequency_cm-1": 96, "symmetry": "B1g", "relative_intensity": null, "raman_active": true, "kinetic_energy": "Br 89%", "motion": "bends ZnBr₄ groups"}, {"frequency_cm-1": 100, "symmetry": "B1u (∥ c)", "relative_intensity": 0, "raman_active": false, "kinetic_energy": "Br 70%, Zn 18%", "motion": "bends ZnBr₄ groups"}, {"frequency_cm-1": 101, "symmetry": "B3g", "relative_intensity": null, "raman_active": true, "kinetic_energy": "Br 91%", "motion": "bends ZnBr₄ groups"}, {"frequency_cm-1": 104, "symmetry": "B3u (∥ a)", "relative_intensity": 4, "raman_active": false, "kinetic_energy": "Br 82%", "motion": "bends ZnBr₄ groups"}, {"frequency_cm-1": 106, "symmetry": "Ag", "relative_intensity": null, "raman_active": true, "kinetic_energy": "Br 75%", "motion": "bends ZnBr₄ groups"}, {"frequency_cm-1": 116, "symmetry": "B2g", "relative_intensity": null, "raman_active": true, "kinetic_energy": "Br 83%", "motion": "bends ZnBr₄ groups"}, {"frequency_cm-1": 141, "symmetry": "B2u (∥ b)", "relative_intensity": 4, "raman_active": false, "kinetic_energy": "Na 81%, Br 19%"}, {"frequency_cm-1": 141, "symmetry": "Au", "relative_intensity": null, "raman_active": false, "kinetic_energy": "Na 76%, Br 23%"}, {"frequency_cm-1": 142, "symmetry": "B3u (∥ a)", "relative_intensity": 4, "raman_active": false, "kinetic_energy": "Na 72%, Br 28%"}, {"frequency_cm-1": 145, "symmetry": "B1u (∥ c)", "relative_intensity": 100, "raman_active": false, "kinetic_energy": "Na 64%, Br 35%"}, {"frequency_cm-1": 148, "symmetry": "Au", "relative_intensity": null, "raman_active": false, "kinetic_energy": "Na 81%, Br 18%"}, {"frequency_cm-1": 148, "symmetry": "B2u (∥ b)", "relative_intensity": 40, "raman_active": false, "kinetic_energy": "Na 81%, Br 19%"}, {"frequency_cm-1": 150, "symmetry": "B3g", "relative_intensity": null, "raman_active": true, "kinetic_energy": "Na 75%, Br 23%"}, {"frequency_cm-1": 151, "symmetry": "Ag", "relative_intensity": null, "raman_active": true, "kinetic_energy": "Na 70%, Br 27%"}, {"frequency_cm-1": 152, "symmetry": "B2u (∥ b)", "relative_intensity": 19, "raman_active": false, "kinetic_energy": "Na 74%, Br 23%"}, {"frequency_cm-1": 152, "symmetry": "B1g", "relative_intensity": null, "raman_active": true, "kinetic_energy": "Na 84%, Br 16%"}, {"frequency_cm-1": 152, "symmetry": "B1u (∥ c)", "relative_intensity": 0, "raman_active": false, "kinetic_energy": "Na 77%, Br 20%"}, {"frequency_cm-1": 153, "symmetry": "B3u (∥ a)", "relative_intensity": 61, "raman_active": false, "kinetic_energy": "Na 73%, Br 25%"}, {"frequency_cm-1": 154, "symmetry": "B2g", "relative_intensity": null, "raman_active": true, "kinetic_energy": "Na 88%"}, {"frequency_cm-1": 155, "symmetry": "Au", "relative_intensity": null, "raman_active": false, "kinetic_energy": "Na 82%, Br 16%"}, {"frequency_cm-1": 157, "symmetry": "B1u (∥ c)", "relative_intensity": 1, "raman_active": false, "kinetic_energy": "Na 72%, Br 24%"}, {"frequency_cm-1": 158, "symmetry": "B3u (∥ a)", "relative_intensity": 49, "raman_active": false, "kinetic_energy": "Na 83%"}, {"frequency_cm-1": 160, "symmetry": "B1u (∥ c)", "relative_intensity": 0, "raman_active": false, "kinetic_energy": "Na 66%, Br 29%"}, {"frequency_cm-1": 162, "symmetry": "Ag", "relative_intensity": null, "raman_active": true, "kinetic_energy": "Na 78%, Br 20%"}, {"frequency_cm-1": 164, "symmetry": "B2g", "relative_intensity": null, "raman_active": true, "kinetic_energy": "Br 69%, Na 31%", "motion": "stretches Zn–Br symmetrically"}, {"frequency_cm-1": 170, "symmetry": "B3u (∥ a)", "relative_intensity": 15, "raman_active": false, "kinetic_energy": "Na 81%, Br 19%"}, {"frequency_cm-1": 175, "symmetry": "Ag", "relative_intensity": null, "raman_active": true, "kinetic_energy": "Br 94%", "motion": "stretches Zn–Br symmetrically"}, {"frequency_cm-1": 177, "symmetry": "B2u (∥ b)", "relative_intensity": 95, "raman_active": false, "kinetic_energy": "Na 77%, Br 15%"}, {"frequency_cm-1": 177, "symmetry": "Au", "relative_intensity": null, "raman_active": false, "kinetic_energy": "Na 81%"}, {"frequency_cm-1": 178, "symmetry": "B3u (∥ a)", "relative_intensity": 3, "raman_active": false, "kinetic_energy": "Br 77%, Na 20%", "motion": "stretches Zn–Br"}, {"frequency_cm-1": 182, "symmetry": "B1u (∥ c)", "relative_intensity": 70, "raman_active": false, "kinetic_energy": "Br 64%, Na 35%", "motion": "stretches Zn–Br symmetrically"}, {"frequency_cm-1": 190, "symmetry": "B2g", "relative_intensity": null, "raman_active": true, "kinetic_energy": "Na 57%, Br 42%"}, {"frequency_cm-1": 191, "symmetry": "B3u (∥ a)", "relative_intensity": 20, "raman_active": false, "kinetic_energy": "Na 73%, Br 16%"}, {"frequency_cm-1": 197, "symmetry": "Ag", "relative_intensity": null, "raman_active": true, "kinetic_energy": "Zn 55%, Br 44%", "motion": "stretches Zn–Br antisymmetrically"}, {"frequency_cm-1": 197, "symmetry": "B3g", "relative_intensity": null, "raman_active": true, "kinetic_energy": "Zn 55%, Br 44%", "motion": "stretches Zn–Br antisymmetrically"}, {"frequency_cm-1": 199, "symmetry": "B1u (∥ c)", "relative_intensity": 5, "raman_active": false, "kinetic_energy": "Na 89%"}, {"frequency_cm-1": 199, "symmetry": "B2g", "relative_intensity": null, "raman_active": true, "kinetic_energy": "Zn 56%, Br 41%", "motion": "stretches Zn–Br antisymmetrically"}, {"frequency_cm-1": 200, "symmetry": "B2u (∥ b)", "relative_intensity": 48, "raman_active": false, "kinetic_energy": "Zn 45%, Br 39%, Na 16%", "motion": "stretches Zn–Br antisymmetrically"}, {"frequency_cm-1": 206, "symmetry": "B1g", "relative_intensity": null, "raman_active": true, "kinetic_energy": "Zn 56%, Br 38%", "motion": "stretches Zn–Br antisymmetrically"}, {"frequency_cm-1": 212, "symmetry": "Au", "relative_intensity": null, "raman_active": false, "kinetic_energy": "Zn 47%, Br 32%, Na 21%", "motion": "stretches Zn–Br antisymmetrically"}, {"frequency_cm-1": 213, "symmetry": "B3u (∥ a)", "relative_intensity": 40, "raman_active": false, "kinetic_energy": "Zn 39%, Br 32%, Na 30%", "motion": "stretches Zn–Br antisymmetrically"}, {"frequency_cm-1": 227, "symmetry": "Ag", "relative_intensity": null, "raman_active": true, "kinetic_energy": "Zn 59%, Br 41%", "motion": "stretches Zn–Br antisymmetrically"}, {"frequency_cm-1": 228, "symmetry": "B1u (∥ c)", "relative_intensity": 13, "raman_active": false, "kinetic_energy": "Zn 48%, Br 38%", "motion": "stretches Zn–Br antisymmetrically"}, {"frequency_cm-1": 230, "symmetry": "B2g", "relative_intensity": null, "raman_active": true, "kinetic_energy": "Zn 59%, Br 40%", "motion": "stretches Zn–Br antisymmetrically"}, {"frequency_cm-1": 230, "symmetry": "B1u (∥ c)", "relative_intensity": 49, "raman_active": false, "kinetic_energy": "Zn 57%, Br 37%", "motion": "stretches Zn–Br antisymmetrically"}, {"frequency_cm-1": 234, "symmetry": "B3u (∥ a)", "relative_intensity": 0, "raman_active": false, "kinetic_energy": "Zn 60%, Br 34%", "motion": "stretches Zn–Br antisymmetrically"}]}, "ground_state": {"method": "r²SCAN+rVV10", "program": "dft", "energy_above_hull_meV_per_atom": 0, "magnetic_order": "none"}, "notes_on_the_results": {"notes": ["The second strongest line, at 177 cm⁻¹, is 95% as strong as the strongest, so a small error could make them change places.", "The Born charges, as means over directions and each element's atoms, are 1.12 for Na, 1.86 for Zn and −1.03 for Br. A line's dipole needn't follow from the mean Born charges, since their principal values run from −1.63 to −0.73 for Br.", "The remaining notes are on the crystal's structure and ground state.", "Learned potentials relaxed some other structures of this formula and put them higher, and DFT didn't calculate them, so one may still be lower."]}, "run_times": {"this_property": ["r²SCAN+rVV10 finite-difference Γ-point phonons with their ground state (28 atoms, 12 k-points): 1.8 min on 16 vCPUs (AMD EPYC).", "r²SCAN DFPT permittivity and Born charges with their ground state (28 atoms, 12 k-points, further k-points of its own for the field's response): 1.9 min on 4 vCPUs (Intel Xeon 6975P-C).", "Together these used 37 vCPU-minutes."]}}